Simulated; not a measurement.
{"formula": "LaFe2PaO8", "space_group": "I-4m2", "property": "band gap", "method": {"name": "HSE06, without phonons or spin–orbit coupling, but for the values that name the coupling", "program": "dft", "known_error": "In our tests on 44 magnetic insulators of 3d metals, HSE06 missed the measured gap, mostly an edge of absorption, by 0.7 eV on average, and was usually too wide."}, "notes": ["Whether the gap is direct is judged in the zone of the magnetic cell, which is twice as large as the crystal's primitive cell and folds its bands.", "That is with the moments along c, and is only an estimate, since a magnet's band edges may be other states in the two methods.", "The remaining notes are on the crystal's structure and ground state.", "Few compounds of Pa have been made, so a missing competing phase is likelier than usual.", "r²SCAN+U can choose the wrong magnetic order, or give one to a crystal that really has none."], "values": {"band_gap_eV": 1.78, "gap_type": "indirect", "least_direct_gap_eV": 2.02, "band_gap_with_spin_orbit_eV": 1.67, "sizes_of_the_largest_moments_within_atomic_spheres_μB": {"Fe": 3.82, "O": 0.14}}, "structure": {"cell": {"a": 7.164, "c": 6.637}, "sites": [["La", "2a", 0, 0, 0], ["Fe", "2b", 0, 0, 0.5], ["Fe", "2c", 0, 0.5, 0.25], ["Pa", "2d", 0, 0.5, 0.75], ["O", "8i", 0.2004, 0, 0.3143], ["O", "8i", 0.331, 0, 0.9304]], "relaxed_in": "r²SCAN+U (U = 2.5 eV on Fe)", "starting_structure": "a calculated one from the Alexandria database"}, "ground_state": {"method": "r²SCAN+U", "program": "dft", "energy_above_hull_meV_per_atom": 193, "band_gap_eV": 0.72, "band_gap_with_spin_orbit_eV": 0.61, "magnetic_order": "antiferromagnetic"}, "notes_on_the_results": {"notes": ["The gap with spin–orbit coupling is HSE06's, less the 0.11 eV that the coupling takes from the gap in r²SCAN+U on this structure."]}, "run_times": {"this_property": ["HSE06 single point with band energies (24 atoms, 30 k-points, bands at 9 k-points, spin-polarised): 17 min on 16 vCPUs (AMD EPYC)."]}}